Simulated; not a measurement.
{"conductor": "Rh (fcc)", "boundary": "Σ61 (650)[001] symmetric tilt boundary", "disorientation_deg": 10.4, "series": ["The resistance of grain boundaries in Rh (fcc): symmetric tilt about [001]", "The resistance of the Σ61 (650)[001] symmetric tilt boundary in cubic conductors"], "method": "Landauer transmission at zero bias between two semi-infinite perfect crystals, from plane-wave PAW DFT in our DFT code, in r²SCAN, PBEsol and LAK (the meta-GGA of Lebeda, Aschebrock and Kümmel), all on one structure. The junction's potential comes from a slab of 447 atoms, with about 15 Å or more of each crystal, k-points that span 38 Å or more, a Gaussian smearing of 0.1 eV and no search for lower electronic states. Each crystal's potential comes from a bulk run of its own. The plane waves fade out smoothly around 450 eV in r²SCAN, 360 eV in PBEsol and 570 eV in LAK. The conductance per area, G, is averaged over the electrons' energies at 300 K, with the atoms at rest, and is summed over 158 inequivalent k-points in r²SCAN, which the program refined. With G₁ and G₂ the perfect crystals' ballistic conductances, the specific resistance is 1/G − (1/G₁ + 1/G₂)/2, a formula that takes the arriving electrons' directions to be randomised. 1 fΩ m² is 10⁻¹⁵ Ω m². In r²SCAN, PBEsol and LAK we left out the program's second self-consistent run, at 300 K and on refined k-points.", "structure_found_by": "The clean boundary is flat, ordered and at 0 K. 4,787 trials on interatomic potentials, ranked by the learned potential PET-MAD, proposed its forms. r²SCAN relaxed the best in a periodic bicrystal, whose boundaries are about 12 Å apart, and this is the lowest that ended soundly, or the simplest that ties with it. It was then set between two perfect crystals at r²SCAN's lattice, which were held at the offset of that bicrystal's grains, and r²SCAN relaxed the 24 Å between them again, in a slab with about 7 Å or more of each.", "tests": "On 15 ordered grain boundaries in 11 conductors, 25 Å of each crystal in the slab changed the resistance by at most 0.5%. Relaxing a region about 10 Å thicker around each of those boundaries changed its resistance by at most 2%. As a second code, SIESTA with TBtrans repeated 200 of our smaller ordered boundaries in PBEsol, on the same structures and by the same formula. Of those, 95 had a guest, and 183 were drawn at random. It gave no result on 2 more. Our DFT code's whole resistance differed from SIESTA's by a median 1.3%, and by at most 20%.", "lab_check": "This method missed its lab check. As a share of what measured polycrystals show for each boundary crossed, which is itself uncertain by up to twofold, the median resistance of clean coincidence boundaries was about 90% in Al, 20% in Cu and 20% in Ni. Against less certain measurements it was about 50% in Au and 80% in Mo. Aluminium's coherent twin resisted 9 times as much as in its one measurement, in each of two programs. Earlier studies by this method missed too, as real boundaries in bulk metals resisted more than the calculated ones.", "doubts": ["Some of these results are doubtful; see the notes after them."], "results": {"r²SCAN": {"specific_resistance_fOhm_m2": 0.178, "conductance_per_fOhm_m2": 1.646, "perfect_crystal's_ballistic_conductance_per_fOhm_m2": 2.33, "percent_of_channels_reflected": 29.3, "program's_estimate_of_the_k_sum's_error_in_the_conductance_percent": 0.9}, "PBEsol": {"specific_resistance_fOhm_m2": 0.184, "conductance_per_fOhm_m2": 1.623, "perfect_crystal's_ballistic_conductance_per_fOhm_m2": 2.31, "percent_of_channels_reflected": 29.8, "program's_estimate_of_the_k_sum's_error_in_the_conductance_percent": 1.0}, "LAK": {"specific_resistance_fOhm_m2": 0.172, "conductance_per_fOhm_m2": 1.672, "perfect_crystal's_ballistic_conductance_per_fOhm_m2": 2.35, "percent_of_channels_reflected": 28.8, "program's_estimate_of_the_k_sum's_error_in_the_conductance_percent": 0.9}}, "range_across_methods_as_percent_of_their_mean": 6.4, "resistivity_that_one_such_boundary_across_a_line_every_10_nm_would_add_uOhm_cm": {"r²SCAN": 1.78, "PBEsol": 1.84, "LAK": 1.72}, "copper_calculated_likewise": {"boundary": "Σ61 (650)[001] symmetric tilt boundary", "specific_resistance_fOhm_m2": {"r²SCAN": 0.0509, "PBEsol": 0.0508, "LAK": 0.0529}, "this_boundary's_over_that": {"r²SCAN": 3.5, "PBEsol": 3.6, "LAK": 3.3}}, "the_boundary": {"about": "In r²SCAN, for the clean boundary in the periodic bicrystal. A bond joins atoms within 3.24 Å. An atom is disturbed if its neighbours lie, as a root mean square, over a tenth of the shortest bond from their places in either grain. The grains are distorted even in their middles, so the bicrystal's two boundaries interact. ", "lattice_constants_A": [3.801, 3.801, 3.801], "energy_J_m2": 1.099, "excess_volume_A3_per_A2": 0.2, "repeat's_area_A2": 112.8, "the_boundary's_plane_is": "a mirror", "disturbed_atoms_per_nm2": 19.5, "net_bonds_missing_per_nm2": 8.0, "shortest_distances_A": {"bicrystal": {"Rh–Rh": 2.48}, "bulk": {"Rh–Rh": 2.69}}}, "its_electrons": {"method": "r²SCAN", "percent_reflected_at_0.15_eV_below_the_Fermi_level_at_it_and_0.15_eV_above": [30, 30, 29], "least_and_most_Bader_charge_e": {"between_the_crystals": {"Rh": [-0.07, 0.01]}, "in_the_lower_crystal": {"Rh": 0.0}}}, "structure": {"repeat_in_the_plane_A": [[7.6012, 0.0, 0.0], [-1.9003, 14.8419, 0.0]], "lower_crystal": {"fills_the_heights_below_A": -0.202, "vectors_A": [[-3.8006, 0.0, 0.0], [1.9003, -14.8419, 0.0], [0.0, 2.6764, 0.2433]], "atoms_A": [["Rh", 0.95, 7.421, 6.002]]}, "atoms_between_A": [["Rh", -0.951, 14.713, -0.09], ["Rh", 2.85, 14.713, -0.09], ["Rh", 0.95, 2.548, 0.14], ["Rh", 4.75, 2.549, 0.141], ["Rh", 0.951, 5.235, 0.383], ["Rh", 4.749, 5.235, 0.383], ["Rh", 0.951, 7.916, 0.645], ["Rh", 4.749, 7.916, 0.644], ["Rh", 0.949, 10.581, 0.913], ["Rh", 4.75, 10.58, 0.913], ["Rh", 0.949, 13.245, 1.147], ["Rh", 4.75, 13.244, 1.146], ["Rh", 2.849, 1.078, 1.366], ["Rh", 6.65, 1.078, 1.364], ["Rh", 2.849, 3.769, 1.594], ["Rh", 6.65, 3.771, 1.592], ["Rh", 2.85, 6.464, 1.858], ["Rh", 6.65, 6.464, 1.846], ["Rh", 2.849, 9.133, 2.126], ["Rh", -0.951, 9.132, 2.128], ["Rh", 2.849, 11.793, 2.372], ["Rh", -0.951, 11.794, 2.375], ["Rh", 2.85, 14.461, 2.587], ["Rh", -0.952, 14.461, 2.587], ["Rh", 4.75, 2.303, 2.794], ["Rh", 0.948, 2.304, 2.794], ["Rh", 4.748, 5.002, 3.029], ["Rh", 0.95, 5.002, 3.03], ["Rh", 4.747, 7.685, 3.336], ["Rh", 0.95, 7.685, 3.335], ["Rh", 4.75, 10.343, 3.614], ["Rh", 0.948, 10.343, 3.614], ["Rh", 4.748, 12.998, 3.838], ["Rh", 0.95, 13.0, 3.838], ["Rh", 6.65, 0.83, 4.025], ["Rh", 2.848, 0.834, 4.028], ["Rh", 6.649, 3.533, 4.229], ["Rh", 2.849, 3.53, 4.232], ["Rh", 6.649, 6.23, 4.487], ["Rh", 2.849, 6.228, 4.52], ["Rh", -0.953, 8.896, 4.838], ["Rh", 2.848, 8.897, 4.835], ["Rh", -0.952, 11.541, 5.095], ["Rh", 2.847, 11.541, 5.094], ["Rh", -0.953, 14.204, 5.275], ["Rh", 2.848, 14.203, 5.275], ["Rh", 0.944, 2.053, 5.444], ["Rh", 4.752, 2.053, 5.443], ["Rh", 0.952, 4.765, 5.657], ["Rh", 4.745, 4.764, 5.657], ["Rh", 0.953, 7.455, 6.022], ["Rh", 4.742, 7.456, 6.023], ["Rh", 4.75, 10.099, 6.342], ["Rh", 0.945, 10.098, 6.342], ["Rh", 4.746, 12.745, 6.544], ["Rh", 0.95, 12.746, 6.544], ["Rh", 2.848, 0.583, 6.681], ["Rh", 6.648, 0.581, 6.685], ["Rh", 6.648, 3.292, 6.843], ["Rh", 2.848, 3.296, 6.849], ["Rh", 6.648, 6.01, 7.09], ["Rh", 2.848, 6.008, 7.181], ["Rh", 2.847, 8.659, 7.555], ["Rh", -0.953, 8.656, 7.581], ["Rh", -0.953, 11.292, 7.836], ["Rh", 2.848, 11.28, 7.85], ["Rh", 2.847, 13.959, 7.967], ["Rh", -0.952, 13.958, 7.967], ["Rh", 0.953, 1.819, 8.076], ["Rh", 4.742, 1.819, 8.076], ["Rh", 4.728, 4.544, 8.25], ["Rh", 0.967, 4.545, 8.25], ["Rh", 0.946, 7.218, 8.741], ["Rh", 4.748, 7.219, 8.744], ["Rh", 0.926, 9.822, 9.149], ["Rh", 4.768, 9.82, 9.148], ["Rh", 4.749, 12.499, 9.28], ["Rh", 0.944, 12.504, 9.28], ["Rh", 2.847, 0.36, 9.343], ["Rh", 6.648, 0.359, 9.344], ["Rh", 6.648, 3.053, 9.431], ["Rh", 2.847, 3.092, 9.453], ["Rh", 6.648, 5.681, 9.581], ["Rh", 2.846, 5.797, 9.901], ["Rh", 2.846, 8.397, 10.307], ["Rh", -0.954, 8.29, 10.462], ["Rh", 2.846, 11.071, 10.617], ["Rh", -0.954, 11.039, 10.627], ["Rh", 2.849, 13.785, 10.656], ["Rh", -0.957, 13.775, 10.658], ["Rh", 4.743, 1.638, 10.693], ["Rh", 0.951, 1.634, 10.693], ["Rh", 4.772, 4.34, 10.783], ["Rh", 0.922, 4.337, 10.783], ["Rh", 6.647, 2.956, 12.004], ["Rh", 0.946, 12.388, 12.004], ["Rh", 2.846, 0.257, 12.004], ["Rh", 4.215, 6.889, 12.004], ["Rh", 0.965, 9.611, 12.004], ["Rh", 2.847, 2.954, 12.004], ["Rh", 4.747, 12.38, 12.004], ["Rh", 6.648, 0.263, 12.004], ["Rh", 1.478, 6.888, 12.004], ["Rh", 4.727, 9.61, 12.004], ["Rh", 6.648, 6.033, 12.004], ["Rh", 0.922, 4.337, 13.225], ["Rh", 4.772, 4.34, 13.225], ["Rh", 4.743, 1.638, 13.316], ["Rh", 0.951, 1.634, 13.315], ["Rh", -0.957, 13.775, 13.35], ["Rh", 2.849, 13.785, 13.352], ["Rh", -0.954, 11.039, 13.381], ["Rh", 2.846, 11.071, 13.391], ["Rh", -0.954, 8.29, 13.546], ["Rh", 2.846, 8.397, 13.701], ["Rh", 2.846, 5.797, 14.107], ["Rh", 6.648, 5.681, 14.427], ["Rh", 2.847, 3.092, 14.555], ["Rh", 6.648, 3.053, 14.577], ["Rh", 6.648, 0.359, 14.664], ["Rh", 2.847, 0.36, 14.665], ["Rh", 4.749, 12.499, 14.728], ["Rh", 0.944, 12.504, 14.728], ["Rh", 0.926, 9.822, 14.859], ["Rh", 4.768, 9.82, 14.86], ["Rh", 4.748, 7.219, 15.264], ["Rh", 0.946, 7.218, 15.267], ["Rh", 0.967, 4.545, 15.758], ["Rh", 4.728, 4.544, 15.758], ["Rh", 4.742, 1.819, 15.932], ["Rh", 0.953, 1.819, 15.932], ["Rh", -0.952, 13.958, 16.041], ["Rh", 2.847, 13.959, 16.041], ["Rh", 2.848, 11.28, 16.158], ["Rh", -0.953, 11.292, 16.172], ["Rh", -0.953, 8.656, 16.427], ["Rh", 2.847, 8.659, 16.453], ["Rh", 2.848, 6.008, 16.827], ["Rh", 6.648, 6.01, 16.918], ["Rh", 2.848, 3.296, 17.159], ["Rh", 6.648, 3.292, 17.165], ["Rh", 6.648, 0.581, 17.323], ["Rh", 2.848, 0.583, 17.327], ["Rh", 4.746, 12.745, 17.464], ["Rh", 0.95, 12.746, 17.464], ["Rh", 0.945, 10.098, 17.666], ["Rh", 4.75, 10.099, 17.666], ["Rh", 4.742, 7.456, 17.985], ["Rh", 0.953, 7.455, 17.986], ["Rh", 4.745, 4.764, 18.351], ["Rh", 0.952, 4.765, 18.351], ["Rh", 4.752, 2.053, 18.565], ["Rh", 0.944, 2.053, 18.565], ["Rh", 2.848, 14.203, 18.733], ["Rh", -0.953, 14.204, 18.733], ["Rh", 2.847, 11.541, 18.914], ["Rh", -0.952, 11.541, 18.913], ["Rh", 2.848, 8.897, 19.173], ["Rh", -0.953, 8.896, 19.17], ["Rh", 2.849, 6.228, 19.488], ["Rh", 6.649, 6.23, 19.521], ["Rh", 2.849, 3.53, 19.777], ["Rh", 6.649, 3.533, 19.78], ["Rh", 2.848, 0.834, 19.98], ["Rh", 6.65, 0.83, 19.983], ["Rh", 0.95, 13.0, 20.17], ["Rh", 4.748, 12.998, 20.17], ["Rh", 0.948, 10.343, 20.394], ["Rh", 4.75, 10.343, 20.394], ["Rh", 0.95, 7.685, 20.673], ["Rh", 4.747, 7.685, 20.672], ["Rh", 0.95, 5.002, 20.978], ["Rh", 4.748, 5.002, 20.979], ["Rh", 0.948, 2.304, 21.214], ["Rh", 4.75, 2.303, 21.214], ["Rh", -0.952, 14.461, 21.421], ["Rh", 2.85, 14.461, 21.421], ["Rh", -0.951, 11.794, 21.634], ["Rh", 2.849, 11.793, 21.636], ["Rh", -0.951, 9.132, 21.88], ["Rh", 2.849, 9.133, 21.882], ["Rh", 6.65, 6.464, 22.162], ["Rh", 2.85, 6.464, 22.15], ["Rh", 6.65, 3.771, 22.416], ["Rh", 2.849, 3.769, 22.414], ["Rh", 6.65, 1.078, 22.644], ["Rh", 2.849, 1.078, 22.642], ["Rh", 4.75, 13.244, 22.862], ["Rh", 0.949, 13.245, 22.861], ["Rh", 4.75, 10.58, 23.095], ["Rh", 0.949, 10.581, 23.095], ["Rh", 4.749, 7.916, 23.364], ["Rh", 0.951, 7.916, 23.364], ["Rh", 4.749, 5.235, 23.625], ["Rh", 0.951, 5.235, 23.625], ["Rh", 4.75, 2.549, 23.867], ["Rh", 0.95, 2.548, 23.868], ["Rh", 2.85, 14.713, 24.098], ["Rh", -0.951, 14.713, 24.098]], "upper_crystal": {"fills_the_heights_above_A": 24.21, "vectors_A": [[3.8006, 0.0, 0.0], [-1.9003, 14.8419, 0.0], [0.0, -2.6764, 0.2433]], "atoms_A": [["Rh", 4.751, 7.421, 18.006]]}}, "notes_on_the_results": {"doubts": ["Few or none of the search's random starts led straight to this form, so a lower one may well exist.", "The bicrystal in which it was searched was distorted even in its grains' middles, so thicker grains may have another form.", "In the transmission's longer slab r²SCAN leaves a force of 0.12 eV/Å on a relaxed atom."]}, "run_times": ["r²SCAN relaxation between two leads, in our DFT code (315 atoms): 46 s on one H100.", "r²SCAN transmission in our DFT code (447 atoms): 693 s on one H100.", "PBEsol transmission in our DFT code (447 atoms): 633 s on one H100.", "LAK transmission in our DFT code (447 atoms): 1,177 s on one H100."]}